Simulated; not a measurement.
{"formula": "La2Rh2Sn", "space_group": "P4/mbm", "property": "Mössbauer parameters", "of": {"nucleus": "119Sn"}, "method": {"name": "r²SCAN", "program": "dft", "known_error": "In our tests its isomer shifts missed 27 measured ones by 0.12 mm/s on average, and its splittings were typically a quarter off, and too large for tin(II)."}, "notes": ["The parameters are for atoms at rest. Velocities are for the γ ray of 23.87 keV. The splitting has the sign of eQVzz, for the excited level's tabulated quadrupole moment Q of −132 mb (Stone, IAEA, INDC(NDS)-0833, 2021).", "The isomer shift is against CaSnO₃ or SnO₂, from the density at the nucleus by a straight line that is fitted to the measured shifts of 27 sites. How well it ranks similar crystals hasn't been tested.", "Spin–orbit coupling is left out, which can move the gradients at and beside Sn. In our tests it moved some heavy elements' by next to nothing, and Bi's in Bi₂Se₃ by over half."], "caution": "The crystal's structure or ground state is in some doubt; see the notes after the results.", "values": {"sites": {"Sn": {"isomer_shift_mm_per_s": 1.92, "quadrupole_splitting_mm_per_s": -0.48, "Vzz_1e21_V_per_m2": 5.8, "asymmetry": 0, "Vzz_axis": "along c"}}}, "structure": {"cell": {"a": 7.63, "c": 3.996}, "sites": [["La", "4g", 0.1731, 0.6731, 0], ["Rh", "4h", 0.3633, 0.8633, 0.5], ["Sn", "2b", 0, 0, 0.5]], "relaxed_in": "r²SCAN", "starting_structure": "a calculated one from the Alexandria database"}, "ground_state": {"method": "r²SCAN", "program": "dft", "energy_above_hull_meV_per_atom": 47, "magnetic_order": "none"}, "notes_on_the_results": {"notes": ["By Löwdin's projections, Sn's valence shell holds 1.39 s and 2.76 p electrons, of which the p orbital along the axis of Vzz holds 0.90 electrons, and the two across it 0.93 each on average. These counts move charge from anions to cations, so they compare only between sites with like neighbours, and to about 0.03 electron. In our tests an imbalance of under 0.2 electron followed the gradient poorly. In a few test crystals an s electron was worth about +3.6 mm/s of shift, and a p electron −0.4.", "The remaining notes are on the crystal's structure and ground state.", "Another structure of this formula, one from Alexandria in space group C2/c, lies 41 meV per atom below the crystal."]}, "run_times": {"this_property": ["r²SCAN single point with electric field gradients (10 atoms, 1,664 k-points): 24 s on 16 vCPUs (Intel Xeon).", "r²SCAN single point with electric field gradients (10 atoms, 784 k-points): 46 s on 4 vCPUs (Intel Xeon).", "r²SCAN single point (10 atoms, 400 k-points): 44 s on 4 vCPUs (Intel Xeon).", "Together these used 12 vCPU-minutes."]}}